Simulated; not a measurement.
{"formula": "MoOs3", "space_group": "P6_3/mmc", "property": "electric field gradients and quadrupole couplings", "method": {"name": "r²SCAN", "program": "dft", "known_error": "These runs use's own PAW data, which differ from the ground state's."}, "notes": ["The gradients are for atoms at rest. Vzz is the tensor's principal value of largest size. A coupling is the size of eQVzz/h, for the isotope's tabulated quadrupole moment Q (Stone, IAEA, INDC(NDS)-0833, 2021).", "Spin–orbit coupling is left out, which can move the gradients at and beside Os. In our tests it moved some heavy elements' by next to nothing, and Bi's in Bi₂Se₃ by over half.", "We haven't compared a gradient at Os with measurement, so the known error doesn't cover it."], "caution": "Some of these results are doubtful; see the notes after them.", "structure": {"cell": {"a": 5.511, "c": 4.37}, "sites": [["Mo", "2c", "1/3", "2/3", 0.25], ["Os", "6h", 0.8337, 0.6674, 0.25]], "relaxed_in": "r²SCAN", "starting_structure": "a calculated one, made by putting other elements into a structure from the Materials Project or the Crystallography Open Database and relaxing it with the learned potential PET-OMat"}, "values": {"sites": {"Mo": {"Vzz_1e21_V_per_m2": -4.88, "asymmetry": 0.0, "isotope": "95Mo", "quadrupole_coupling_size_MHz": 2.6, "highest_NQR_line_MHz": 0.779}, "Os": {"Vzz_1e21_V_per_m2": -7.06, "asymmetry": 0.21, "Vzz_axis": "along c", "isotope": "189Os", "quadrupole_coupling_size_MHz": 147, "highest_NQR_line_MHz": 74.0}}}, "ground_state": {"method": "r²SCAN", "program": "dft", "energy_above_hull_meV_per_atom": 0, "magnetic_order": "none"}, "notes_on_the_results": {"notes": ["By Löwdin's projections in the DFT code, Os's d orbitals hold 6.89 electrons, and dxy + dx²−y² − (dxz + dyz)/2 − dz² is +0.03, with z along the axis of Vzz. These counts move charge from anions to cations, so they compare only between sites with like neighbours, and to about 0.03 electron. A positive imbalance makes Vzz more positive, but uneven p orbitals, which aren't counted, often outweigh it.", "At Mo, a coarser mesh of k-points may change the gradient by up to a quarter, or by 0.04 × 10²¹ V/m² where it is small."]}, "run_times": {"this_property": ["r²SCAN single point with electric field gradients (8 atoms, 4,275 k-points): 89 s on 4 vCPUs (Intel Xeon).", "r²SCAN single point with electric field gradients on a coarser k-mesh as a check (8 atoms, 2,160 k-points): 51 s on 4 vCPUs (Intel Xeon).", "r²SCAN single point (8 atoms, 891 k-points): 12 s on 4 vCPUs (Intel Xeon).", "Together these used 10 vCPU-minutes."]}}